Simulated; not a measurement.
{"formula": "FeAl", "space_group": "P4/mmm", "property": "relaxed structure and ground state", "method": {"name": "RPBE", "program": "dft", "in_general": "The crystal is relaxed with density functional theory in a plane-wave PAW code, using RPBE, a GGA functional, with spin. DFT starts from a learned potential's guess (PET-MAD or PET-OMat) where that lies near the starting structure, and from the starting structure too where the guess goes far. A few collinear magnetic orders are tried wherever a moment survives, and the relaxation keeps the starting symmetry unless such an order lowers it. All this is at 0 K, for perfectly ordered crystals, without zero-point energy, spin–orbit coupling, a Hubbard U or long-range dispersion forces."}, "structure": {"cell": {"a": 2.981, "c": 2.785}, "sites": [["Fe", "1a", 0, 0, 0], ["Al", "1d", 0.5, 0.5, 0.5]], "relaxed_in": "RPBE", "starting_structure": "a measured one from the Crystallography Open Database", "before_relaxation": {"space_group": "Pm-3m", "cell": {"a": 2.91}, "sites": [["Fe", "1a", 0, 0, 0], ["Al", "1b", 0.5, 0.5, 0.5]]}}, "values": {"volume_Å3_per_atom": 12.38, "density_g_per_cm3": 5.56, "formation_energy_eV_per_atom": -0.284, "band_gap_eV": 0.0, "magnetic_order": "antiferromagnetic", "net_spin_moment_μB_per_formula_unit": 0.0, "largest_atomic_spin_moment_μB": 1.3}, "measured": ["Measured at an unlisted temperature, in space group Pm-3m: a = 2.910 Å (Makhlouf et al., Journal of Magnetism and Magnetic Materials 135, 257, 1994; COD 1541193). The relaxed volume is 0.4% larger. The relaxed crystal is less symmetric than the measured one: its cell's shape differs by strains of up to 4.5%."], "notes_on_the_results": {"notes": ["Relaxed FeAl: space group P4/mmm, 2 atoms in the primitive cell, 12.38 Å³ per atom, 5.56 g/cm³", "The crystal began in space group Pm-3m with 2 atoms in the primitive cell, and lost some of that symmetry.", "Neighbours: Fe has 8 Al at 2.53 Å and 6 Fe (2 at 2.78 and 4 at 2.98 Å). Al has 8 Fe at 2.53 Å and 6 Al (2 at 2.78 and 4 at 2.98 Å).", "Formation energy: −0.284 eV per atom, from ferromagnetic bcc Fe (space group Im-3m) and fcc Al (space group Fm-3m).", "Magnetism: antiferromagnetic, with no net moment. Spins are parallel out to 2.78 Å, and opposed in all of the Fe–Fe pairs at 2.98 Å and in all at 4.08 Å. The spins form alternating (110) layers, 2.1 Å apart. The moments within atomic spheres, whose radii are about 0.4 of each atom's shortest bond and so grow with it, are Fe ±1.30 μB.", "This is the lowest state found from 12 collinear starts. On the structure relaxed from parallel spins, rougher runs with fewer k-points give the states these energies in meV per Fe, by the share of Fe–Fe pairs that are opposed: parallel (0.8 μB on Fe), 0; 1/6 at 2.90 Å (0.8 μB on Fe), +7.0; 1/3 at 2.90 Å (0.8 μB on Fe), +19.5; this order (2/3 at 2.90 Å), +19.9. With each relaxed and with the full k-points, this state lies 12.9 meV per Fe below parallel spins. The list leaves out further states, from +24 up.", "This order ends lower than in the list, after a relaxation that strains the crystal by up to 3.9%.", "Band gap (RPBE): none, so it is a metal. The density of states at the Fermi level, averaged over about 0.1 eV, is 0.80 per eV per atom."]}, "run_times": {"this_calculation": ["RPBE single point, 15 runs: from 1 s (2 atoms, 500 k-points, spin-polarised) to 7 s (8 atoms, 864 k-points, spin-polarised, light settings) on 4 vCPUs (AMD EPYC), summing to 35 s.", "RPBE relaxation, 7 runs (spin-polarised): from 6 s (2 atoms, 3,456 k-points, 5 steps) to 21 s (4 atoms, 648 k-points, 9 steps) on 4 vCPUs (AMD EPYC), summing to 68 s.", "RPBE relaxation, 2 runs (4 atoms, spin-polarised, 4 steps): 7 s (4,114 k-points) and 9 s (4,394 k-points) on 16 vCPUs (AMD EPYC).", "RPBE single point with band energies (4 atoms, 4,394 k-points, bands at 375 k-points, spin-polarised): 10 s on 4 vCPUs (AMD EPYC).", "Together these used 12 vCPU-minutes."]}}